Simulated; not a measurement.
{"formula": "La4CuAu", "space_group": "Pnma", "property": "orbital make-up of the electronic states", "method": {"name": "r²SCAN, with Löwdin's projections of the states", "program": "our DFT code", "known_error": "In our tests on 61 crystals, our DFT code and VASP agreed within 0.05 eV on a centre and 1 point on a share nine times in ten, but another choice of orbitals often changes a share by 10 to 60% of itself, and typically moves a centre by 0.1 eV, or by 0.3 for an early metal's d and 0.7 for a metal's p."}, "notes": ["Our DFT code projects the states on free atoms' orbitals, made orthogonal by Löwdin's method, and our own script averages over energy, so counts and shares are approximate.", "A shell's centre is the mean energy of the middle 80% of its filled states, over all its element's atoms, and its marks are the means around their 10% and 90% points. Its count includes its share of the bonds, so a formally empty shell has one too.", "Energies are from the Fermi level, and states are counted down to −12 eV, or −17 for La 5d. A shell may have gaps between its marks, so its centre is a mean and needn't be a level. Weight in a distant band can pull a mark far out, and the centre too.", "Densities of states are of both spins, and are converged to about 5%, except beside narrow peaks and in dips. Those at the Fermi level are averaged over about 0.1 eV, so beside a steep edge they take in its tail.", "The rest of the states lies in shells that aren't named, such as most elements' outer s, or in no orbital, as between the atoms. Most metals' empty p shells aren't projected on, so their neighbours' counts and shares take in part of that weight.", "The d shell of La is wide enough to take in part of the neighbours' states, so its weight in the filled states and at the Fermi level can be too high.", "The f shell of La is empty in the free atom, so its count is mixed in from other states, and its weight in the filled states and at the Fermi level depends much on the projection.", "These states are calculated without spin–orbit coupling, which would split Au 5d."], "caution": "The crystal's structure or ground state is in some doubt; see the notes after the results.", "values": {"filled_shells": {"La 5d": {"electrons_per_atom": 2.3, "centre_eV": -1.35, "lower_mark_eV": -4.1, "upper_mark_eV": -0.2}, "La 4f": {"electrons_per_atom": 0.1, "centre_eV": -1.22, "lower_mark_eV": -4.2, "upper_mark_eV": -0.1}, "Cu 3d": {"electrons_per_atom": 9.6, "centre_eV": -3.32, "lower_mark_eV": -3.5, "upper_mark_eV": -3.2}, "Au 5d": {"electrons_per_atom": 9.5, "centre_eV": -4.83, "lower_mark_eV": -5.0, "upper_mark_eV": -4.5}}, "states_at_the_fermi_level_per_eV_per_atom": 1.0, "mean_states_per_eV_per_atom_in_ranges_from_the_fermi_level": {"−1.5 to 0 eV": 0.96, "−0.3 to 0 eV": 0.94, "0 to 0.3 eV": 1.14, "0 to 1.5 eV": 1.43}, "shares_at_the_fermi_level_percent": {"La 5d": 74, "La 4f": 8, "Cu 3d": 2, "Au 5d": 1, "the rest": 15}, "states_at_the_fermi_level_per_eV_per_atom_of_its_element": {"La 5d": 1.11, "La 4f": 0.12, "Cu 3d": 0.093, "Au 5d": 0.081}}, "structure": {"cell": {"a": 8.409, "b": 3.987, "c": 20.929}, "sites": [["La", "4c", 0.038, 0.25, 0.0662], ["La", "4c", 0.3424, 0.25, 0.9382], ["La", "4c", 0.3716, 0.25, 0.1623], ["La", "4c", 0.4738, 0.25, 0.7151], ["Cu", "4c", 0.2086, 0.25, 0.552], ["Au", "4c", 0.2386, 0.25, 0.3171]], "relaxed_in": "r²SCAN", "starting_structure": "a calculated one from the Alexandria database"}, "ground_state": {"method": "r²SCAN", "program": "our DFT code", "energy_above_hull_meV_per_atom": 65, "magnetic_order": "none"}, "notes_on_the_results": {"notes": ["Within 1.5 eV of the Fermi level the density of states, per eV and atom and averaged over about 0.1 eV, is highest (1.77) at the upper end of that range. Within 1.5 eV of the Fermi level it is lowest (0.78) at −1.15 eV.", "The remaining notes are on the crystal's structure and ground state.", "Started from a learned potential's guess instead, DFT relaxes the crystal into another form, with space group Pnma and 29.62 Å³ per atom, which is 7 meV per atom lower, and which the energy above the hull doesn't count."]}, "run_times": {"this_property": ["Our DFT code, r²SCAN single point with density of states (24 atoms, 135 k-points, 544-point k-mesh for the density of states): 7.3 min on 16 vCPUs (Intel Xeon)."]}}